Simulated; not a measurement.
{"formula": "C6H10Br2HgN2S4", "space_group": "P-1", "property": "orbital make-up of the electronic states", "method": {"name": "r²SCAN+rVV10, with Löwdin's projections of the states", "program": "our DFT code", "known_error": "In our tests on 61 crystals, our DFT code and VASP agreed within 0.05 eV on a centre and 1 point on a share nine times in ten, but another choice of orbitals often changes a share by 10 to 60% of itself, and typically moves a centre by 0.1 eV, or by 0.3 for an early metal's d and 0.7 for a metal's p."}, "notes": ["Our DFT code projects the states on free atoms' orbitals, made orthogonal by Löwdin's method, and our own script averages over energy, so counts and shares are approximate.", "A shell's centre is the mean energy of the middle 80% of its filled states, over all its element's atoms, and its marks are the means around their 10% and 90% points. Its count includes its share of the bonds, so a formally empty shell has one too.", "Energies are from the valence-band top, and states are counted down to −12 eV, or −17 for Hg 5d. A shell may have gaps between its marks, so its centre is a mean and needn't be a level. Weight in a distant band can pull a mark far out, and the centre too.", "The shares of the highest filled and the lowest empty state are means over any states that are degenerate with them. Those within 0.3 eV can differ, since a flatter band nearby can outweigh that state.", "These states are calculated without spin–orbit coupling, which would split Br 4p and Hg 5d.", "The remaining notes are on the crystal's structure and ground state.", "In a crystal of molecules, the gap in r²SCAN+rVV10 was typically 35 to 45% narrower than by G₀W₀ in our tests."], "caution": "Some of these results are doubtful; see the notes after them.", "values": {"filled_shells": {"N 2p": {"electrons_per_atom": 3.6, "centre_eV": -5.92, "lower_mark_eV": -10.0, "upper_mark_eV": -0.6}, "H 1s": {"electrons_per_atom": 0.6, "centre_eV": -5.85, "lower_mark_eV": -10.3, "upper_mark_eV": -2.2}, "Hg 5d": {"electrons_per_atom": 10.0, "centre_eV": -5.59, "lower_mark_eV": -6.2, "upper_mark_eV": -4.2}, "C 2p": {"electrons_per_atom": 2.7, "centre_eV": -5.21, "lower_mark_eV": -8.7, "upper_mark_eV": -3.1}, "S 3p": {"electrons_per_atom": 4.1, "centre_eV": -2.32, "lower_mark_eV": -6.3, "upper_mark_eV": -0.2}, "Br 4p": {"electrons_per_atom": 5.6, "centre_eV": -0.87, "lower_mark_eV": -2.6, "upper_mark_eV": -0.2}}, "shares_within_0.3_eV_of_the_valence_band_top_percent": {"S 3p": 52, "Br 4p": 30, "N 2p": 8, "H 1s": 3, "Hg 5d": 3, "C 2p": 3, "the rest": 2}, "shares_within_0.3_eV_of_the_conduction_band_bottom_percent": {"S 3p": 24, "C 2p": 17, "Br 4p": 11, "N 2p": 6, "H 1s": 1, "the rest": 41}, "shares_of_the_highest_filled_state_percent": {"S 3p": 60, "Br 4p": 16, "N 2p": 13, "H 1s": 3, "C 2p": 3, "Hg 5d": 3, "the rest": 1}, "shares_of_the_lowest_empty_state_percent": {"S 3p": 23, "C 2p": 14, "Br 4p": 11, "N 2p": 5, "H 1s": 1, "the rest": 45}}, "structure": {"cell": {"a": 7.503, "b": 8.88, "c": 10.918, "alpha": 82.99, "beta": 73.4, "gamma": 80.26}, "sites": [["N", "2i", 0.1212, 0.0762, 0.0793], ["N", "2i", 0.3171, 0.4287, 0.4904], ["H", "2i", 0.0757, 0.0953, 0.2754], ["H", "2i", 0.0603, 0.3663, 0.2529], ["H", "2i", 0.0693, 0.6114, 0.8634], ["H", "2i", 0.0432, 0.3828, 0.584], ["H", "2i", 0.1299, 0.8633, 0.78], ["H", "2i", 0.1182, 0.9619, 0.0739], ["H", "2i", 0.1285, 0.1131, 0.5935], ["H", "2i", 0.1945, 0.3688, 0.6848], ["H", "2i", 0.3145, 0.5441, 0.4926], ["H", "2i", 0.3532, 0.1226, 0.6161], ["Hg", "2i", 0.4109, 0.7185, 0.2337], ["C", "2i", 0.0186, 0.1498, 0.1965], ["C", "2i", 0.0444, 0.319, 0.1699], ["C", "2i", 0.1873, 0.3456, 0.5907], ["C", "2i", 0.2476, 0.1766, 0.5677], ["C", "2i", 0.252, 0.1477, 0.9976], ["C", "2i", 0.3999, 0.3598, 0.3839], ["S", "2i", 0.2601, 0.3266, 0.0398], ["S", "2i", 0.3557, 0.1725, 0.3955], ["S", "2i", 0.3978, 0.0688, 0.8641], ["S", "2i", 0.4623, 0.5659, 0.7538], ["Br", "2i", 0.1503, 0.7019, 0.1124], ["Br", "2i", 0.2244, 0.8088, 0.4687]], "relaxed_in": "r²SCAN+rVV10", "starting_structure": "a measured one from the Crystallography Open Database"}, "ground_state": {"method": "r²SCAN+rVV10", "program": "our DFT code", "energy_above_hull_meV_per_atom": 176, "magnetic_order": "none"}, "notes_on_the_results": {"notes": ["What a shell has below the lowest energy that is counted, as in the 2s bands of N, O and F, is left out, so its count can be short. That limit may run through a band here, so the marks and centres of N 2p and H 1s may depend on it.", "The rest of the states lies in shells that aren't named, such as most elements' outer s, or in no orbital, as between the atoms. At the conduction-band bottom it is so large that the named shells are a poor description. Most metals' empty p shells aren't projected on, so their neighbours' counts and shares take in part of that weight."]}, "run_times": {"this_property": ["Our DFT code, r²SCAN+rVV10 single point with density of states (50 atoms, 36 k-points, 336-point k-mesh for the density of states): 2.7 min on 16 vCPUs (AMD EPYC)."]}}